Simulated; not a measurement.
{"formula": "CsSbS2", "space_group": "P2_1/c", "property": "relaxed structure and ground state", "method": {"name": "rev-vdW-DF2", "program": "VASP 6.6.1", "in_general": "The crystal is relaxed with density functional theory in VASP, a plane-wave PAW code, using rev-vdW-DF2, a nonlocal van der Waals functional, with spin. DFT starts from a learned potential's guess (PET-MAD or PET-OMat) where that lies near the starting structure, and from the starting structure too where the guess goes far. A few collinear magnetic orders are tried wherever a moment survives, and the relaxation keeps the starting symmetry unless such an order lowers it. All this is at 0 K, for perfectly ordered crystals, without zero-point energy, spin–orbit coupling or a Hubbard U. VASP gives the energies, forces and stresses, and our own optimiser moves the atoms and the cell, with the stress corrected for the finite cutoff."}, "structure": {"cell": {"a": 7.557, "b": 9.747, "c": 7.169, "beta": 102.38}, "sites": [["Cs", "4e", 0.1526, 0.0671, 0.2888], ["Sb", "4e", 0.4087, 0.6669, 0.3615], ["S", "4e", 0.1842, 0.746, 0.5444], ["S", "4e", 0.3193, 0.0707, 0.8007]], "relaxed_in": "rev-vdW-DF2", "starting_structure": "a measured one from the Crystallography Open Database", "before_relaxation": {"space_group": "P2_1/c", "cell": {"a": 7.715, "b": 9.784, "c": 7.059, "beta": 101.44}, "sites": [["Cs", "4e", 0.1556, 0.0738, 0.2877], ["Sb", "4e", 0.3987, 0.6651, 0.3505], ["S", "4e", 0.1885, 0.7451, 0.5447], ["S", "4e", 0.3118, 0.0662, 0.8022]]}}, "values": {"volume_Å3_per_atom": 32.23, "density_g_per_cm3": 4.11, "formation_energy_eV_per_atom": -0.803, "band_gap_eV": 1.72, "least_direct_gap_eV": 1.94, "magnetic_order": "none"}, "measured": ["Measured at an unlisted temperature: a = 7.715 Å, b = 9.784 Å, c = 7.059 Å and β = 101.44° (Doklady Akademii Nauk SSSR 251, 603, 1980; COD 1530125). The relaxed volume is 1.2% smaller. In the measured cell, the relaxed fractional coordinates put every atom within 0.10 Å of its measured place."], "notes_on_the_results": {"notes": ["Relaxed CsSbS₂: space group P2_1/c, 16 atoms in the primitive cell, 32.23 Å³ per atom, 4.11 g/cm³", "Neighbours: Cs has 8 S at 3.54 to 3.97 Å and 1 Sb at 3.83 Å [1 more S at 4.39 Å]. Sb has 4 S at 2.43 to 2.97 Å [SbS₄, with angles of 88 to 176°]. S1 has 2 Sb at 2.48 and 2.67 Å (100° apart) and 4 Cs (1 at 3.54, 2 at 3.55 and 1 at 3.61 Å). S2 has 2 Sb at 2.43 and 2.97 Å (92° apart) and 4 Cs at 3.62 to 3.97 Å. The shortest Sb–Sb distance is 3.91 Å.", "Formation energy: −0.803 eV per atom, from bcc Cs (space group Im-3m), rhombohedral Sb (space group R-3m) and orthorhombic S₈ (space group Fddd).", "Magnetism: no moments survive from a start with parallel spins.", "Band gap (rev-vdW-DF2): 1.72 eV, indirect, from a point near k = (0.05, 0, 0.35) to a point near k = (0.33, 0, 0). The least direct gap is 1.94 eV, at a point near k = (0.37, 0.1, 0.02). Here k is in the reciprocal axes of the conventional cell."]}, "run_times": {"this_calculation": ["VASP, rev-vdW-DF2 single point, 2 runs (16 atoms): 62 s (12 k-points, spin-polarised, light settings) and 2.9 min (40 k-points) on 32 vCPUs (AMD EPYC).", "The learned potential PET-OMat, finite-difference Hessian to precondition DFT's relaxation (16 atoms): 11 s on 4 vCPUs (AMD EPYC).", "VASP, rev-vdW-DF2 relaxation (16 atoms, 12 k-points, 5 steps): 4.3 min on 32 vCPUs (AMD EPYC).", "VASP, rev-vdW-DF2 single point with band energies (16 atoms, 20 k-points, bands at 122 k-points): 6.9 min on 32 vCPUs (AMD EPYC).", "Together these used 8.1 vCPU-hours."]}}